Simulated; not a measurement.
{"series": "NH3* + O* → NH2* + OH* on Mo(110)", "what_changes": "the layer that covers the face", "about": "These values are gathered from the members' own records, and the series may have further members that aren't given here. A pair of members is compared in the methods that have both. The methods disagree on it if two put it in opposite orders, each by more than any stated margin, and it's otherwise too close to tell if one is within that margin. Signs are counted likewise. A percentage is null where the mean size is within the margin. Agreement between methods doesn't show that they're right.", "quantities": [{"quantity": "the top above the reactants, in eV", "methods_and_checks": ["Plane-wave PAW DFT. rev-vdW-DF2 made the structures and vibrations, from starts that learned potentials proposed, and r²SCAN+rVV10, optB88-vdW and RPBE are single points on those structures. optB88-vdW is close kin to rev-vdW-DF2, so their agreement shows little. RPBE has no dispersion, so it binds large fragments too weakly, to the slab and to each other. A star marks what is adsorbed. Energies are electronic, with no zero-point energy unless they say so. PET-MAD ran with D3 dispersion. A covered cell keeps its whole layer, and no barrier to getting through that is counted. Against 15 barriers of small molecules on Ru, Rh, Ir and NiAl, derived from measurements (three are those of functionals that match molecular beams, one of them RPBE), the mean absolute error was 0.41 eV (46% of the mean size) in rev-vdW-DF2, 0.50 (55%) in r²SCAN+rVV10, 0.35 (39%) in optB88-vdW and 0.16 (18%) in RPBE. On average rev-vdW-DF2 put the 7 from the gas 0.56 eV (77%) too low, the 5 splittings on the surface 0.29 eV (31%) too low and the 3 recombinations 0.28 eV (22%) too high. In rev-vdW-DF2, 29 differences between them of over 0.2 eV (0.87 on average) were 58% off, and 86% had the right sign. So rev-vdW-DF2 missed our pass mark (0.2 eV and 25%, with differences under 50% off and 85% right in sign). RPBE met it. Trends between faces are barely tested. No measured case had a halogen, a precursor or a large ligand, or was on Mo or a silicide. That check is of clean faces. Among spectators only two values were checked, water's binding among O on Ru and CO's barrier to burning among O on Rh (with 0.44 of a layer, against the measured 0.5), and the mean absolute error was 0.18 eV (20% of the mean size) in rev-vdW-DF2, 0.33 (37%) in r²SCAN+rVV10, 0.18 (21%) in optB88-vdW and 0.27 (30%) in RPBE. These are too few for a pass."], "members": [{"member": "none", "rev-vdW-DF2": 0.94, "r²SCAN+rVV10": 0.95, "optB88-vdW": 0.94, "RPBE": 1.04}, {"member": "O*, 9 in the cell, or 8.0 a nm²", "rev-vdW-DF2": 1.04, "r²SCAN+rVV10": 1.05, "optB88-vdW": 1.11, "RPBE": 1.17}, {"member": "O*, 12 in the cell, or 10.7 a nm²", "note": "Its own record lists doubts. ", "r²SCAN+rVV10": 1.25, "optB88-vdW": 1.3, "RPBE": 1.48}]}]}